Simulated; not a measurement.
{"material": "amorphous B₀.₆Al₀.₄O₁.₅ on GaN", "family": "amorphous insulators on GaN and silicon carbide", "design": {"channel": "GaN", "host": "B", "guest": "Al", "share": 0.4, "nitrogen": 0}, "what": "one periodic stack of amorphous B₀.₆Al₀.₄O₁.₅ and GaN(0001), with two interfaces", "formula": "Al22Ga120B32H18N120O90", "method": "Quenched from the melt with the learned potential PET-MAD, and partly relaxed in r²SCAN with the channel's inner planes held. The barriers use this stack's line-up, HSE06 edges for the channel, and dielectric-dependent PBE0 edges for the vibrating glass. The channel is two mirrored halves, whose backs are capped with hydrogen and face each other across a gap.", "check_against_measurements": {"summary": "Barriers for holes were compared with 18 photoemission values from three groups, mostly of simple oxides on GaN. A change of insulator within one group's values was 0.63 eV off, against 1.03 eV for predicting no change, but among the metal oxides alone it was hardly better than predicting no change. Barriers for electrons failed the same check (1.6 eV off, no better than no change), and oxynitrides, the interface's own dipole and the other properties are unchecked.", "properties": {"barrier for holes": {"bar": "missed, with an error in a change of 0.63 eV, where 0.5 was allowed and predicting no change gives 1.03", "least_change_taken_as_resolved": "0.65 eV"}}, "failed": {"barrier for electrons": "an error in a change of 1.63 eV, against a bar of 0.50 and 1.60 for predicting no change"}}, "known_limit": "Against 12 measured cases on GaN and SiC, ten of this method's conduction edges were within about 0.8 eV, as often high as low. MgO's was about 3 eV too low, and that of an oxide of Al and Ti 1.5 eV too high. So a change in the barrier for electrons between insulators was no better than predicting none.", "caveats": ["By our own rule, a cell is partly crystallised if its cations' strongest Bragg peak is over half a perfect crystal's. Glassy ones have 0.15 to 0.4 of it, and some lie between.", "The hybrid's gaps of these glasses can miss those of real films by about 2 eV either way. Silica's is 9.9 eV against a measured 8.9 (Afanas'ev and Stesmans, 2000), and MgO's barriers on GaN are 2.3 eV for holes and 0.1 for electrons, against a measured 1.2 and 2.8 (Supardan and colleagues, 2019)."], "quench_ps": 13.8, "partly_crystallised": false, "strongest_bragg_peak_of_the_cations": 0.166, "barriers_ev": {"electrons": 3.471, "holes": 2.194}, "r2scan_gap_at_one_k_point_ev": 1.857, "largest_force_left_ev_angstrom": 0.154, "structure_from_learned_potential": {"lattice_angstrom": [[9.567, 5.524, 0.0], [-9.567, 5.524, 0.0], [0.0, 0.0, 48.232]], "sites_fractional": [["Ga", 0.9997, 0.4998, 0.5813], ["Ga", 0.1609, 0.8325, 0.5805], ["Ga", 0.0005, 0.0176, 0.585], ["Ga", 0.1636, 0.3348, 0.5816], ["Ga", 0.3356, 0.6697, 0.5796], ["Ga", 0.3269, 0.1654, 0.5829], ["Ga", 0.5013, 0.5039, 0.5797], ["Ga", 0.6707, 0.8362, 0.5807], ["Ga", 0.5084, 0.0057, 0.5864], ["Ga", 0.6668, 0.3456, 0.5814], ["Ga", 0.8336, 0.6734, 0.5793], ["Ga", 0.837, 0.165, 0.5845], ["N", 0.1667, 0.6677, 0.5682], ["N", 0.3351, 0.0002, 0.5704], ["N", 0.1672, 0.1707, 0.5682], ["N", 0.335, 0.5037, 0.5677], ["N", 0.5027, 0.8397, 0.5693], ["N", 0.4943, 0.3329, 0.5689], ["N", 0.6663, 0.6691, 0.5671], ["N", 0.8331, 0.0005, 0.5676], ["N", 0.6675, 0.1787, 0.5698], ["N", 0.8366, 0.5071, 0.5682], ["N", 0.9993, 0.8412, 0.5686], ["N", 0.9991, 0.3369, 0.5675], ["Ga", 0.1661, 0.6663, 0.5277], ["Ga", 0.3349, 0.0005, 0.5291], ["Ga", 0.166, 0.1664, 0.5283], ["Ga", 0.3329, 0.4998, 0.5275], ["Ga", 0.5011, 0.8357, 0.5284], ["Ga", 0.4987, 0.3322, 0.528], ["Ga", 0.6667, 0.6676, 0.527], ["Ga", 0.8346, 0.001, 0.5281], ["Ga", 0.6671, 0.1679, 0.5292], ["Ga", 0.8341, 0.5003, 0.5277], ["Ga", 0.0001, 0.8355, 0.5282], ["Ga", 0.9993, 0.3328, 0.528], ["N", 0.0, 0.5, 0.5146], ["N", 0.1667, 0.8333, 0.5146], ["N", 0.0, 0.0, 0.5146], ["N", 0.1667, 0.3333, 0.5146], ["N", 0.3333, 0.6667, 0.5146], ["N", 0.3333, 0.1667, 0.5146], ["N", 0.5, 0.5, 0.5146], ["N", 0.6667, 0.8333, 0.5146], ["N", 0.5, 0.0, 0.5146], ["N", 0.6667, 0.3333, 0.5146], ["N", 0.8333, 0.6667, 0.5146], ["N", 0.8333, 0.1667, 0.5146], ["Ga", 0.0, 0.5, 0.474], ["Ga", 0.1667, 0.8333, 0.474], ["Ga", 0.0, 0.0, 0.474], ["Ga", 0.1667, 0.3333, 0.474], ["Ga", 0.3333, 0.6667, 0.474], ["Ga", 0.3333, 0.1667, 0.474], ["Ga", 0.5, 0.5, 0.474], ["Ga", 0.6667, 0.8333, 0.474], ["Ga", 0.5, 0.0, 0.474], ["Ga", 0.6667, 0.3333, 0.474], ["Ga", 0.8333, 0.6667, 0.474], ["Ga", 0.8333, 0.1667, 0.474], ["N", 0.1667, 0.6667, 0.4608], ["N", 0.3333, 1.0, 0.4608], ["N", 0.1667, 0.1667, 0.4608], ["N", 0.3333, 0.5, 0.4608], ["N", 0.5, 0.8333, 0.4608], ["N", 0.5, 0.3333, 0.4608], ["N", 0.6667, 0.6667, 0.4608], ["N", 0.8333, 1.0, 0.4608], ["N", 0.6667, 0.1667, 0.4608], ["N", 0.8333, 0.5, 0.4608], ["N", 0.0, 0.8333, 0.4608], ["N", 1.0, 0.3333, 0.4608], ["Ga", 0.1667, 0.6667, 0.4202], ["Ga", 0.3333, 1.0, 0.4202], ["Ga", 0.1667, 0.1667, 0.4202], ["Ga", 0.3333, 0.5, 0.4202], ["Ga", 0.5, 0.8333, 0.4202], ["Ga", 0.5, 0.3333, 0.4202], ["Ga", 0.6667, 0.6667, 0.4202], ["Ga", 0.8333, 1.0, 0.4202], ["Ga", 0.6667, 0.1667, 0.4202], ["Ga", 0.8333, 0.5, 0.4202], ["Ga", 0.0, 0.8333, 0.4202], ["Ga", 1.0, 0.3333, 0.4202], ["N", 0.0, 0.5, 0.4069], ["N", 0.1667, 0.8333, 0.4069], ["N", 0.0, 0.0, 0.4069], ["N", 0.1667, 0.3333, 0.4069], ["N", 0.3333, 0.6667, 0.4069], ["N", 0.3333, 0.1667, 0.4069], ["N", 0.5, 0.5, 0.4069], ["N", 0.6667, 0.8333, 0.4069], ["N", 0.5, 0.0, 0.4069], ["N", 0.6667, 0.3333, 0.4069], ["N", 0.8333, 0.6667, 0.4069], ["N", 0.8333, 0.1667, 0.4069], ["Ga", 0.0, 0.5, 0.3663], ["Ga", 0.1667, 0.8333, 0.3663], ["Ga", 0.0, 0.0, 0.3663], ["Ga", 0.1667, 0.3333, 0.3663], ["Ga", 0.3333, 0.6667, 0.3663], ["Ga", 0.3333, 0.1667, 0.3663], ["Ga", 0.5, 0.5, 0.3663], ["Ga", 0.6667, 0.8333, 0.3663], ["Ga", 0.5, 0.0, 0.3663], ["Ga", 0.6667, 0.3333, 0.3663], ["Ga", 0.8333, 0.6667, 0.3663], ["Ga", 0.8333, 0.1667, 0.3663], ["N", 0.1667, 0.6667, 0.3531], ["N", 0.3333, 1.0, 0.3531], ["N", 0.1667, 0.1667, 0.3531], ["N", 0.3333, 0.5, 0.3531], ["N", 0.5, 0.8333, 0.3531], ["N", 0.5, 0.3333, 0.3531], ["N", 0.6667, 0.6667, 0.3531], ["N", 0.8333, 1.0, 0.3531], ["N", 0.6667, 0.1667, 0.3531], ["N", 0.8333, 0.5, 0.3531], ["N", 0.0, 0.8333, 0.3531], ["N", 1.0, 0.3333, 0.3531], ["H", 0.3333, 1.0, 0.3319], ["H", 0.1667, 0.1667, 0.3319], ["H", 0.3333, 0.5, 0.3319], ["H", 0.5, 0.8333, 0.3319], ["H", 0.6667, 0.6667, 0.3319], ["H", 0.6667, 0.1667, 0.3319], ["H", 0.8333, 0.5, 0.3319], ["H", 0.0, 0.8333, 0.3319], ["H", 1.0, 0.3333, 0.3319], ["Ga", 0.9987, 0.5003, 0.9988], ["Ga", 0.1629, 0.8314, 0.0001], ["Ga", 0.996, 0.9942, 0.006], ["Ga", 0.1635, 0.3319, 0.0008], ["Ga", 0.33, 0.6596, 0.9998], ["Ga", 0.3319, 0.1623, 0.9997], ["Ga", 0.4978, 0.4934, 0.0013], ["Ga", 0.6625, 0.8295, 0.0019], ["Ga", 0.4924, 0.9929, 0.9993], ["Ga", 0.6629, 0.3397, 0.9994], ["Ga", 0.8359, 0.6699, 0.9993], ["Ga", 0.8301, 0.1664, 0.0017], ["N", 0.1673, 0.6656, 0.0126], ["N", 0.3296, 0.9958, 0.0135], ["N", 0.1633, 0.1641, 0.0125], ["N", 0.3318, 0.4959, 0.0137], ["N", 0.4953, 0.8282, 0.0139], ["N", 0.4939, 0.3281, 0.0147], ["N", 0.6648, 0.6627, 0.0128], ["N", 0.8297, 0.9969, 0.0138], ["N", 0.6604, 0.1663, 0.0114], ["N", 0.8343, 0.5028, 0.0129], ["N", 0.9997, 0.8326, 0.0159], ["N", 0.9984, 0.3324, 0.0143], ["Ga", 0.1667, 0.6663, 0.0533], ["Ga", 0.3328, 0.9992, 0.0536], ["Ga", 0.1681, 0.1678, 0.0542], ["Ga", 0.3336, 0.5002, 0.054], ["Ga", 0.4985, 0.8326, 0.054], ["Ga", 0.4996, 0.3326, 0.0543], ["Ga", 0.667, 0.6657, 0.0537], ["Ga", 0.8321, 0.9998, 0.0548], ["Ga", 0.6648, 0.1669, 0.0531], ["Ga", 0.834, 0.5005, 0.0533], ["Ga", 0.0002, 0.8319, 0.0553], ["Ga", 0.0003, 0.3343, 0.0541], ["N", 0.0, 0.5, 0.0671], ["N", 0.1667, 0.8333, 0.0671], ["N", 0.0, 0.0, 0.0671], ["N", 0.1667, 0.3333, 0.0671], ["N", 0.3333, 0.6667, 0.0671], ["N", 0.3333, 0.1667, 0.0671], ["N", 0.5, 0.5, 0.0671], ["N", 0.6667, 0.8333, 0.0671], ["N", 0.5, 0.0, 0.0671], ["N", 0.6667, 0.3333, 0.0671], ["N", 0.8333, 0.6667, 0.0671], ["N", 0.8333, 0.1667, 0.0671], ["Ga", 0.0, 0.5, 0.1077], ["Ga", 0.1667, 0.8333, 0.1077], ["Ga", 0.0, 0.0, 0.1077], ["Ga", 0.1667, 0.3333, 0.1077], ["Ga", 0.3333, 0.6667, 0.1077], ["Ga", 0.3333, 0.1667, 0.1077], ["Ga", 0.5, 0.5, 0.1077], ["Ga", 0.6667, 0.8333, 0.1077], ["Ga", 0.5, 0.0, 0.1077], ["Ga", 0.6667, 0.3333, 0.1077], ["Ga", 0.8333, 0.6667, 0.1077], ["Ga", 0.8333, 0.1667, 0.1077], ["N", 0.1667, 0.6667, 0.121], ["N", 0.3333, 1.0, 0.121], ["N", 0.1667, 0.1667, 0.121], ["N", 0.3333, 0.5, 0.121], ["N", 0.5, 0.8333, 0.121], ["N", 0.5, 0.3333, 0.121], ["N", 0.6667, 0.6667, 0.121], ["N", 0.8333, 1.0, 0.121], ["N", 0.6667, 0.1667, 0.121], ["N", 0.8333, 0.5, 0.121], ["N", 0.0, 0.8333, 0.121], ["N", 1.0, 0.3333, 0.121], ["Ga", 0.1667, 0.6667, 0.1615], ["Ga", 0.3333, 1.0, 0.1615], ["Ga", 0.1667, 0.1667, 0.1615], ["Ga", 0.3333, 0.5, 0.1615], ["Ga", 0.5, 0.8333, 0.1615], ["Ga", 0.5, 0.3333, 0.1615], ["Ga", 0.6667, 0.6667, 0.1615], ["Ga", 0.8333, 1.0, 0.1615], ["Ga", 0.6667, 0.1667, 0.1615], ["Ga", 0.8333, 0.5, 0.1615], ["Ga", 0.0, 0.8333, 0.1615], ["Ga", 1.0, 0.3333, 0.1615], ["N", 0.0, 0.5, 0.1748], ["N", 0.1667, 0.8333, 0.1748], ["N", 0.0, 0.0, 0.1748], ["N", 0.1667, 0.3333, 0.1748], ["N", 0.3333, 0.6667, 0.1748], ["N", 0.3333, 0.1667, 0.1748], ["N", 0.5, 0.5, 0.1748], ["N", 0.6667, 0.8333, 0.1748], ["N", 0.5, 0.0, 0.1748], ["N", 0.6667, 0.3333, 0.1748], ["N", 0.8333, 0.6667, 0.1748], ["N", 0.8333, 0.1667, 0.1748], ["Ga", 0.0, 0.5, 0.2154], ["Ga", 0.1667, 0.8333, 0.2154], ["Ga", 0.0, 0.0, 0.2154], ["Ga", 0.1667, 0.3333, 0.2154], ["Ga", 0.3333, 0.6667, 0.2154], ["Ga", 0.3333, 0.1667, 0.2154], ["Ga", 0.5, 0.5, 0.2154], ["Ga", 0.6667, 0.8333, 0.2154], ["Ga", 0.5, 0.0, 0.2154], ["Ga", 0.6667, 0.3333, 0.2154], ["Ga", 0.8333, 0.6667, 0.2154], ["Ga", 0.8333, 0.1667, 0.2154], ["N", 0.1667, 0.6667, 0.2287], ["N", 0.3333, 1.0, 0.2287], ["N", 0.1667, 0.1667, 0.2287], ["N", 0.3333, 0.5, 0.2287], ["N", 0.5, 0.8333, 0.2287], ["N", 0.5, 0.3333, 0.2287], ["N", 0.6667, 0.6667, 0.2287], ["N", 0.8333, 1.0, 0.2287], ["N", 0.6667, 0.1667, 0.2287], ["N", 0.8333, 0.5, 0.2287], ["N", 0.0, 0.8333, 0.2287], ["N", 1.0, 0.3333, 0.2287], ["H", 0.3333, 1.0, 0.2498], ["H", 0.1667, 0.1667, 0.2498], ["H", 0.3333, 0.5, 0.2498], ["H", 0.5, 0.8333, 0.2498], ["H", 0.6667, 0.6667, 0.2498], ["H", 0.6667, 0.1667, 0.2498], ["H", 0.8333, 0.5, 0.2498], ["H", 0.0, 0.8333, 0.2498], ["H", 1.0, 0.3333, 0.2498], ["O", 0.6349, 0.7598, 0.7496], ["O", 0.3981, 0.7854, 0.8214], ["O", 0.4033, 0.6303, 0.7131], ["B", 0.9045, 0.6815, 0.9059], ["B", 0.6989, 0.914, 0.6795], ["O", 0.3613, 0.1701, 0.9633], ["B", 0.0689, 0.3818, 0.6895], ["O", 0.1972, 0.8652, 0.705], ["O", 0.3009, 0.328, 0.8152], ["B", 0.2236, 0.0151, 0.7902], ["O", 0.5382, 0.5461, 0.6191], ["O", 0.0365, 0.3716, 0.6595], ["O", 0.4213, 0.947, 0.6256], ["O", 0.0009, 0.3237, 0.8637], ["O", 0.7828, 0.5818, 0.9165], ["O", 0.8123, 0.6719, 0.6192], ["O", 0.3623, 0.5618, 0.8248], ["Al", 0.0968, 0.9246, 0.6886], ["Al", 0.5104, 0.0374, 0.9293], ["B", 0.5231, 0.9527, 0.7608], ["B", 0.2794, 0.8488, 0.6871], ["B", 0.6693, 0.546, 0.6278], ["O", 0.6631, 0.4484, 0.8768], ["O", 0.9534, 0.0395, 0.8872], ["O", 0.1734, 0.5038, 0.6987], ["O", 0.0979, 0.7497, 0.8424], ["Al", 0.9994, 0.1205, 0.6918], ["O", 0.1986, 0.2497, 0.7683], ["B", 0.665, 0.4754, 0.9034], ["Al", 0.3321, 0.4752, 0.9453], ["B", 0.8267, 0.95, 0.8741], ["B", 0.8369, 0.897, 0.828], ["O", 0.8724, 0.1837, 0.9651], ["B", 0.6558, 0.3844, 0.7687], ["O", 0.2358, 0.3823, 0.6187], ["B", 0.7218, 0.0454, 0.8251], ["B", 0.2941, 0.3783, 0.8871], ["O", 0.9776, 0.17, 0.61], ["O", 0.9391, 0.6787, 0.878], ["B", 0.1812, 0.0464, 0.6339], ["B", 0.3092, 0.1099, 0.9376], ["O", 0.8758, 0.7502, 0.9648], ["O", 0.8156, 0.9912, 0.934], ["B", 0.5079, 0.9411, 0.7102], ["B", 0.0597, 0.7967, 0.8648], ["B", 0.1229, 0.7923, 0.8153], ["O", 0.7951, 0.591, 0.8233], ["B", 0.6845, 0.9617, 0.6287], ["O", 0.6663, 0.4159, 0.618], ["O", 0.0046, 0.4847, 0.9619], ["O", 0.6357, 0.8338, 0.9643], ["O", 0.3976, 0.0932, 0.9204], ["Al", 0.801, 0.5133, 0.853], ["O", 0.6932, 0.8538, 0.6192], ["O", 0.1247, 0.98, 0.7691], ["Al", 0.9399, 0.8836, 0.7767], ["B", 0.7045, 0.8654, 0.9383], ["O", 0.8367, 0.9863, 0.6858], ["O", 0.244, 0.7506, 0.6677], ["O", 0.1229, 0.8224, 0.9636], ["B", 0.968, 0.4365, 0.6454], ["B", 0.3135, 0.5559, 0.6926], ["O", 0.6482, 0.765, 0.6766], ["O", 0.4413, 0.9294, 0.7832], ["O", 0.0456, 0.965, 0.6205], ["O", 0.4342, 0.9512, 0.6872], ["O", 0.6114, 0.9093, 0.7059], ["O", 0.9421, 0.2411, 0.9203], ["O", 0.6899, 0.1217, 0.9308], ["Al", 0.752, 0.6838, 0.6793], ["Al", 0.3766, 0.5364, 0.6333], ["O", 0.7158, 0.9651, 0.879], ["O", 0.6507, 0.9706, 0.6569], ["O", 0.594, 0.4638, 0.7629], ["O", 0.7909, 0.4371, 0.7748], ["O", 0.5984, 0.2114, 0.6612], ["Al", 0.5307, 0.041, 0.6542], ["O", 0.6123, 0.7669, 0.9199], ["O", 0.1714, 0.3552, 0.9618], ["Al", 0.0092, 0.3415, 0.9506], ["O", 0.687, 0.0677, 0.6135], ["O", 0.0013, 0.4621, 0.6186], ["O", 0.9353, 0.786, 0.6716], ["O", 0.6569, 0.9777, 0.763], ["O", 0.8602, 0.9601, 0.7587], ["O", 0.8307, 0.8586, 0.8556], ["O", 0.4744, 0.4665, 0.962], ["Al", 0.6994, 0.3805, 0.6528], ["O", 0.589, 0.0233, 0.8224], ["O", 0.8316, 0.1672, 0.8336], ["B", 0.2733, 0.2624, 0.7908], ["Al", 0.5806, 0.7249, 0.7125], ["B", 0.4784, 0.912, 0.8099], ["Al", 0.8751, 0.5958, 0.7925], ["B", 0.5636, 0.4205, 0.9492], ["O", 0.12, 0.7677, 0.6188], ["O", 0.1219, 0.9263, 0.8745], ["O", 0.5639, 0.2393, 0.7686], ["O", 0.2199, 0.9357, 0.8109], ["O", 0.552, 0.4063, 0.9212], ["O", 0.0576, 0.7062, 0.7944], ["O", 0.46, 0.9397, 0.9626], ["O", 0.2928, 0.1469, 0.6206], ["B", 0.8879, 0.2956, 0.8474], ["B", 0.9988, 0.7847, 0.9512], ["O", 0.4658, 0.9536, 0.7355], ["O", 0.3548, 0.4176, 0.8618], ["O", 0.3554, 0.5263, 0.6683], ["O", 0.086, 0.0471, 0.7127], ["O", 0.4581, 0.7153, 0.8639], ["B", 0.721, 0.9033, 0.7572], ["Al", 0.008, 0.2214, 0.8887], ["O", 0.8761, 0.4556, 0.66], ["O", 0.9369, 0.8998, 0.812], ["O", 0.8503, 0.7078, 0.7677], ["O", 0.4601, 0.8707, 0.9134], ["O", 0.3532, 0.6361, 0.9604], ["Al", 0.6934, 0.6297, 0.7498], ["Al", 0.9844, 0.7932, 0.6351], ["B", 0.3385, 0.4365, 0.8342], ["O", 0.8398, 0.3839, 0.846], ["O", 0.6744, 0.5321, 0.6582], ["Al", 0.1204, 0.0503, 0.8957], ["O", 0.1028, 0.1663, 0.6626], ["O", 0.1881, 0.9797, 0.6573], ["O", 0.7417, 0.9341, 0.8185], ["O", 0.3247, 0.4622, 0.9097], ["Al", 0.4715, 0.798, 0.9459], ["O", 0.6917, 0.6372, 0.7134], ["Al", 0.1851, 0.122, 0.7433], ["B", 0.4095, 0.6896, 0.8379], ["B", 0.812, 0.1215, 0.9366], ["O", 0.004, 0.268, 0.7051], ["Al", 0.0859, 0.2643, 0.6376], ["O", 0.6558, 0.4069, 0.9652], ["Al", 0.2758, 0.7768, 0.6327], ["B", 0.4297, 0.1928, 0.7629], ["O", 0.999, 0.785, 0.9223], ["O", 0.3369, 0.6657, 0.6192], ["Al", 0.5559, 0.8269, 0.8896], ["O", 0.1784, 0.0767, 0.9296], ["O", 0.3356, 0.16, 0.7894], ["O", 0.1805, 0.2406, 0.8892], ["O", 0.3593, 0.1656, 0.7395]]}, "structure_after_r2scan": {"lattice_angstrom": [[9.567, 5.524, 0.0], [-9.567, 5.524, 0.0], [0.0, 0.0, 48.232]], "sites_fractional": [["Ga", 0.001, 0.4988, 0.5817], ["Ga", 0.1612, 0.8316, 0.5805], ["Ga", 0.9995, 0.013, 0.5848], ["Ga", 0.1655, 0.3349, 0.5807], ["Ga", 0.3367, 0.6685, 0.5791], ["Ga", 0.3231, 0.1613, 0.5846], ["Ga", 0.5031, 0.502, 0.5798], ["Ga", 0.6711, 0.8347, 0.5799], ["Ga", 0.507, 0.004, 0.5852], ["Ga", 0.6669, 0.3433, 0.5812], ["Ga", 0.8355, 0.6726, 0.5804], ["Ga", 0.8379, 0.1639, 0.5842], ["N", 0.1675, 0.6664, 0.5682], ["N", 0.3345, 0.9996, 0.5704], ["N", 0.1665, 0.1688, 0.5683], ["N", 0.3378, 0.5035, 0.5674], ["N", 0.5035, 0.8389, 0.5688], ["N", 0.493, 0.3296, 0.5695], ["N", 0.6682, 0.6673, 0.5672], ["N", 0.8338, 0.0, 0.5674], ["N", 0.6681, 0.1765, 0.5698], ["N", 0.8376, 0.5061, 0.5686], ["N", 0.9996, 0.8391, 0.5685], ["N", 0.0, 0.3369, 0.5673], ["Ga", 0.166, 0.6661, 0.5277], ["Ga", 0.3345, 0.0008, 0.5291], ["Ga", 0.1662, 0.166, 0.5284], ["Ga", 0.3335, 0.4999, 0.5273], ["Ga", 0.5011, 0.8356, 0.5281], ["Ga", 0.498, 0.3314, 0.5284], ["Ga", 0.6672, 0.6672, 0.5272], ["Ga", 0.835, 0.0011, 0.5279], ["Ga", 0.6671, 0.1677, 0.529], ["Ga", 0.8344, 0.5007, 0.5279], ["Ga", 0.9998, 0.835, 0.5282], ["Ga", 0.9993, 0.3331, 0.5278], ["N", 0.0, 0.5, 0.5146], ["N", 0.1667, 0.8333, 0.5146], ["N", 0.0, 0.0, 0.5146], ["N", 0.1667, 0.3333, 0.5146], ["N", 0.3333, 0.6667, 0.5146], ["N", 0.3333, 0.1667, 0.5146], ["N", 0.5, 0.5, 0.5146], ["N", 0.6667, 0.8333, 0.5146], ["N", 0.5, 0.0, 0.5146], ["N", 0.6667, 0.3333, 0.5146], ["N", 0.8333, 0.6667, 0.5146], ["N", 0.8333, 0.1667, 0.5146], ["Ga", 0.0, 0.5, 0.474], ["Ga", 0.1667, 0.8333, 0.474], ["Ga", 0.0, 0.0, 0.474], ["Ga", 0.1667, 0.3333, 0.474], ["Ga", 0.3333, 0.6667, 0.474], ["Ga", 0.3333, 0.1667, 0.474], ["Ga", 0.5, 0.5, 0.474], ["Ga", 0.6667, 0.8333, 0.474], ["Ga", 0.5, 0.0, 0.474], ["Ga", 0.6667, 0.3333, 0.474], ["Ga", 0.8333, 0.6667, 0.474], ["Ga", 0.8333, 0.1667, 0.474], ["N", 0.1667, 0.6667, 0.4608], ["N", 0.3333, 1.0, 0.4608], ["N", 0.1667, 0.1667, 0.4608], ["N", 0.3333, 0.5, 0.4608], ["N", 0.5, 0.8333, 0.4608], ["N", 0.5, 0.3333, 0.4608], ["N", 0.6667, 0.6667, 0.4608], ["N", 0.8333, 1.0, 0.4608], ["N", 0.6667, 0.1667, 0.4608], ["N", 0.8333, 0.5, 0.4608], ["N", 0.0, 0.8333, 0.4608], ["N", 1.0, 0.3333, 0.4608], ["Ga", 0.1667, 0.6667, 0.4202], ["Ga", 0.3333, 1.0, 0.4202], ["Ga", 0.1667, 0.1667, 0.4202], ["Ga", 0.3333, 0.5, 0.4202], ["Ga", 0.5, 0.8333, 0.4202], ["Ga", 0.5, 0.3333, 0.4202], ["Ga", 0.6667, 0.6667, 0.4202], ["Ga", 0.8333, 1.0, 0.4202], ["Ga", 0.6667, 0.1667, 0.4202], ["Ga", 0.8333, 0.5, 0.4202], ["Ga", 0.0, 0.8333, 0.4202], ["Ga", 1.0, 0.3333, 0.4202], ["N", 0.0, 0.5, 0.4069], ["N", 0.1667, 0.8333, 0.4069], ["N", 0.0, 0.0, 0.4069], ["N", 0.1667, 0.3333, 0.4069], ["N", 0.3333, 0.6667, 0.4069], ["N", 0.3333, 0.1667, 0.4069], ["N", 0.5, 0.5, 0.4069], ["N", 0.6667, 0.8333, 0.4069], ["N", 0.5, 0.0, 0.4069], ["N", 0.6667, 0.3333, 0.4069], ["N", 0.8333, 0.6667, 0.4069], ["N", 0.8333, 0.1667, 0.4069], ["Ga", 0.0, 0.5, 0.3663], ["Ga", 0.1667, 0.8333, 0.3663], ["Ga", 0.0, 0.0, 0.3663], ["Ga", 0.1667, 0.3333, 0.3663], ["Ga", 0.3333, 0.6667, 0.3663], ["Ga", 0.3333, 0.1667, 0.3663], ["Ga", 0.5, 0.5, 0.3663], ["Ga", 0.6667, 0.8333, 0.3663], ["Ga", 0.5, 0.0, 0.3663], ["Ga", 0.6667, 0.3333, 0.3663], ["Ga", 0.8333, 0.6667, 0.3663], ["Ga", 0.8333, 0.1667, 0.3663], ["N", 0.1667, 0.6667, 0.3531], ["N", 0.3333, 1.0, 0.3531], ["N", 0.1667, 0.1667, 0.3531], ["N", 0.3333, 0.5, 0.3531], ["N", 0.5, 0.8333, 0.3531], ["N", 0.5, 0.3333, 0.3531], ["N", 0.6667, 0.6667, 0.3531], ["N", 0.8333, 1.0, 0.3531], ["N", 0.6667, 0.1667, 0.3531], ["N", 0.8333, 0.5, 0.3531], ["N", 0.0, 0.8333, 0.3531], ["N", 1.0, 0.3333, 0.3531], ["H", 0.3333, 1.0, 0.3319], ["H", 0.1667, 0.1667, 0.3319], ["H", 0.3333, 0.5, 0.3319], ["H", 0.5, 0.8333, 0.3319], ["H", 0.6667, 0.6667, 0.3319], ["H", 0.6667, 0.1667, 0.3319], ["H", 0.8333, 0.5, 0.3319], ["H", 0.0, 0.8333, 0.3319], ["H", 1.0, 0.3333, 0.3319], ["Ga", 0.0001, 0.4992, 0.9984], ["Ga", 0.1648, 0.8306, 1.0], ["Ga", 0.9982, 0.9957, 0.006], ["Ga", 0.1657, 0.3318, 0.0006], ["Ga", 0.3319, 0.6593, 0.9993], ["Ga", 0.3334, 0.1613, 0.9993], ["Ga", 0.4995, 0.4928, 0.0007], ["Ga", 0.6643, 0.8293, 0.0018], ["Ga", 0.4942, 0.9922, 0.9989], ["Ga", 0.6641, 0.3386, 0.999], ["Ga", 0.8383, 0.6693, 0.9986], ["Ga", 0.8316, 0.1659, 0.0013], ["N", 0.1688, 0.6642, 0.0125], ["N", 0.3316, 0.9954, 0.0133], ["N", 0.1659, 0.1647, 0.0126], ["N", 0.3341, 0.4961, 0.0134], ["N", 0.4968, 0.8275, 0.0137], ["N", 0.4954, 0.3279, 0.0144], ["N", 0.6671, 0.6624, 0.0123], ["N", 0.8309, 0.9968, 0.0138], ["N", 0.6621, 0.1658, 0.0113], ["N", 0.8353, 0.5017, 0.0126], ["N", 0.0008, 0.8328, 0.0153], ["N", 0.0002, 0.3316, 0.0141], ["Ga", 0.167, 0.666, 0.0532], ["Ga", 0.3331, 0.9992, 0.0535], ["Ga", 0.1684, 0.168, 0.0541], ["Ga", 0.3339, 0.5002, 0.0538], ["Ga", 0.4984, 0.8325, 0.0538], ["Ga", 0.4997, 0.3326, 0.0541], ["Ga", 0.6672, 0.6655, 0.0534], ["Ga", 0.8322, 0.9998, 0.0548], ["Ga", 0.6649, 0.1668, 0.0529], ["Ga", 0.8341, 0.5004, 0.0531], ["Ga", 0.0002, 0.8317, 0.055], ["Ga", 0.0005, 0.3343, 0.0539], ["N", 0.0, 0.5, 0.0671], ["N", 0.1667, 0.8333, 0.0671], ["N", 0.0, 0.0, 0.0671], ["N", 0.1667, 0.3333, 0.0671], ["N", 0.3333, 0.6667, 0.0671], ["N", 0.3333, 0.1667, 0.0671], ["N", 0.5, 0.5, 0.0671], ["N", 0.6667, 0.8333, 0.0671], ["N", 0.5, 0.0, 0.0671], ["N", 0.6667, 0.3333, 0.0671], ["N", 0.8333, 0.6667, 0.0671], ["N", 0.8333, 0.1667, 0.0671], ["Ga", 0.0, 0.5, 0.1077], ["Ga", 0.1667, 0.8333, 0.1077], ["Ga", 0.0, 0.0, 0.1077], ["Ga", 0.1667, 0.3333, 0.1077], ["Ga", 0.3333, 0.6667, 0.1077], ["Ga", 0.3333, 0.1667, 0.1077], ["Ga", 0.5, 0.5, 0.1077], ["Ga", 0.6667, 0.8333, 0.1077], ["Ga", 0.5, 0.0, 0.1077], ["Ga", 0.6667, 0.3333, 0.1077], ["Ga", 0.8333, 0.6667, 0.1077], ["Ga", 0.8333, 0.1667, 0.1077], ["N", 0.1667, 0.6667, 0.121], ["N", 0.3333, 1.0, 0.121], ["N", 0.1667, 0.1667, 0.121], ["N", 0.3333, 0.5, 0.121], ["N", 0.5, 0.8333, 0.121], ["N", 0.5, 0.3333, 0.121], ["N", 0.6667, 0.6667, 0.121], ["N", 0.8333, 1.0, 0.121], ["N", 0.6667, 0.1667, 0.121], ["N", 0.8333, 0.5, 0.121], ["N", 0.0, 0.8333, 0.121], ["N", 1.0, 0.3333, 0.121], ["Ga", 0.1667, 0.6667, 0.1615], ["Ga", 0.3333, 1.0, 0.1615], ["Ga", 0.1667, 0.1667, 0.1615], ["Ga", 0.3333, 0.5, 0.1615], ["Ga", 0.5, 0.8333, 0.1615], ["Ga", 0.5, 0.3333, 0.1615], ["Ga", 0.6667, 0.6667, 0.1615], ["Ga", 0.8333, 1.0, 0.1615], ["Ga", 0.6667, 0.1667, 0.1615], ["Ga", 0.8333, 0.5, 0.1615], ["Ga", 0.0, 0.8333, 0.1615], ["Ga", 1.0, 0.3333, 0.1615], ["N", 0.0, 0.5, 0.1748], ["N", 0.1667, 0.8333, 0.1748], ["N", 0.0, 0.0, 0.1748], ["N", 0.1667, 0.3333, 0.1748], ["N", 0.3333, 0.6667, 0.1748], ["N", 0.3333, 0.1667, 0.1748], ["N", 0.5, 0.5, 0.1748], ["N", 0.6667, 0.8333, 0.1748], ["N", 0.5, 0.0, 0.1748], ["N", 0.6667, 0.3333, 0.1748], ["N", 0.8333, 0.6667, 0.1748], ["N", 0.8333, 0.1667, 0.1748], ["Ga", 0.0, 0.5, 0.2154], ["Ga", 0.1667, 0.8333, 0.2154], ["Ga", 0.0, 0.0, 0.2154], ["Ga", 0.1667, 0.3333, 0.2154], ["Ga", 0.3333, 0.6667, 0.2154], ["Ga", 0.3333, 0.1667, 0.2154], ["Ga", 0.5, 0.5, 0.2154], ["Ga", 0.6667, 0.8333, 0.2154], ["Ga", 0.5, 0.0, 0.2154], ["Ga", 0.6667, 0.3333, 0.2154], ["Ga", 0.8333, 0.6667, 0.2154], ["Ga", 0.8333, 0.1667, 0.2154], ["N", 0.1667, 0.6667, 0.2287], ["N", 0.3333, 1.0, 0.2287], ["N", 0.1667, 0.1667, 0.2287], ["N", 0.3333, 0.5, 0.2287], ["N", 0.5, 0.8333, 0.2287], ["N", 0.5, 0.3333, 0.2287], ["N", 0.6667, 0.6667, 0.2287], ["N", 0.8333, 1.0, 0.2287], ["N", 0.6667, 0.1667, 0.2287], ["N", 0.8333, 0.5, 0.2287], ["N", 0.0, 0.8333, 0.2287], ["N", 1.0, 0.3333, 0.2287], ["H", 0.3333, 1.0, 0.2498], ["H", 0.1667, 0.1667, 0.2498], ["H", 0.3333, 0.5, 0.2498], ["H", 0.5, 0.8333, 0.2498], ["H", 0.6667, 0.6667, 0.2498], ["H", 0.6667, 0.1667, 0.2498], ["H", 0.8333, 0.5, 0.2498], ["H", 0.0, 0.8333, 0.2498], ["H", 1.0, 0.3333, 0.2498], ["O", 0.6457, 0.7626, 0.7494], ["O", 0.4125, 0.7837, 0.8193], ["O", 0.4145, 0.6552, 0.711], ["B", 0.9166, 0.6638, 0.9051], ["B", 0.7175, 0.9208, 0.6787], ["O", 0.355, 0.1663, 0.9627], ["B", 0.0951, 0.3817, 0.6885], ["O", 0.2159, 0.8578, 0.706], ["O", 0.3185, 0.3277, 0.8143], ["B", 0.2352, 0.0146, 0.789], ["O", 0.5428, 0.5438, 0.6193], ["O", 0.0422, 0.3616, 0.66], ["O", 0.4249, 0.9461, 0.6246], ["O", 0.007, 0.326, 0.8644], ["O", 0.7976, 0.5592, 0.9157], ["O", 0.8167, 0.6694, 0.6203], ["O", 0.3801, 0.5617, 0.8234], ["Al", 0.1001, 0.8975, 0.6904], ["Al", 0.5161, 0.0355, 0.9288], ["B", 0.5418, 0.9605, 0.7604], ["B", 0.2974, 0.8439, 0.6874], ["B", 0.6754, 0.5444, 0.6282], ["O", 0.6657, 0.4482, 0.8753], ["O", 0.9593, 0.0382, 0.8857], ["O", 0.1818, 0.5123, 0.6973], ["O", 0.1071, 0.7464, 0.8411], ["Al", 0.027, 0.1107, 0.6881], ["O", 0.2128, 0.2507, 0.7675], ["B", 0.6727, 0.4688, 0.9024], ["Al", 0.336, 0.4739, 0.9447], ["B", 0.8319, 0.9461, 0.8731], ["B", 0.8461, 0.8934, 0.8271], ["O", 0.8746, 0.1802, 0.9648], ["B", 0.6639, 0.3809, 0.7684], ["O", 0.2426, 0.3863, 0.618], ["B", 0.7335, 0.044, 0.8251], ["B", 0.3001, 0.3764, 0.8862], ["O", 0.9785, 0.1739, 0.6097], ["O", 0.9456, 0.669, 0.8765], ["B", 0.1614, 0.0599, 0.6377], ["B", 0.31, 0.1046, 0.937], ["O", 0.8809, 0.7339, 0.9631], ["O", 0.8224, 0.9872, 0.9336], ["B", 0.5286, 0.9464, 0.7096], ["B", 0.0649, 0.7894, 0.8636], ["B", 0.1317, 0.7915, 0.8142], ["O", 0.804, 0.5881, 0.8221], ["B", 0.6895, 0.9593, 0.6282], ["O", 0.671, 0.4127, 0.6181], ["O", 0.0068, 0.4814, 0.9616], ["O", 0.641, 0.8323, 0.964], ["O", 0.4054, 0.0948, 0.9205], ["Al", 0.8051, 0.5087, 0.8519], ["O", 0.6935, 0.8499, 0.6181], ["O", 0.1354, 0.9798, 0.7682], ["Al", 0.9505, 0.8794, 0.7759], ["B", 0.7098, 0.8625, 0.9381], ["O", 0.8583, 0.0038, 0.681], ["O", 0.2556, 0.7512, 0.6668], ["O", 0.1315, 0.8187, 0.9633], ["B", 0.9725, 0.4296, 0.6457], ["B", 0.3235, 0.5694, 0.6917], ["O", 0.6712, 0.7717, 0.6777], ["O", 0.4583, 0.936, 0.7825], ["O", 0.0293, 0.9613, 0.6208], ["O", 0.4497, 0.945, 0.6866], ["O", 0.6384, 0.9223, 0.7058], ["O", 0.9486, 0.2369, 0.9201], ["O", 0.6955, 0.1162, 0.9294], ["Al", 0.7542, 0.6701, 0.6806], ["Al", 0.3837, 0.5389, 0.633], ["O", 0.72, 0.9588, 0.8781], ["O", 0.6552, 0.9636, 0.6564], ["O", 0.5993, 0.4596, 0.7642], ["O", 0.7996, 0.4336, 0.774], ["O", 0.5987, 0.2045, 0.661], ["Al", 0.5407, 0.0374, 0.6524], ["O", 0.6155, 0.7658, 0.9196], ["O", 0.1754, 0.3542, 0.9615], ["Al", 0.012, 0.3382, 0.9504], ["O", 0.6915, 0.0681, 0.6143], ["O", 0.0097, 0.4602, 0.6192], ["O", 0.9363, 0.7648, 0.6744], ["O", 0.6748, 0.9833, 0.7629], ["O", 0.8747, 0.959, 0.7574], ["O", 0.8376, 0.8552, 0.8546], ["O", 0.4789, 0.4651, 0.9613], ["Al", 0.7011, 0.3734, 0.6526], ["O", 0.6014, 0.023, 0.8224], ["O", 0.8442, 0.1643, 0.8341], ["B", 0.2885, 0.2633, 0.7898], ["Al", 0.5919, 0.7304, 0.7124], ["B", 0.4924, 0.9136, 0.8091], ["Al", 0.8837, 0.593, 0.7915], ["B", 0.5664, 0.4166, 0.9484], ["O", 0.1226, 0.7667, 0.6185], ["O", 0.1223, 0.919, 0.8733], ["O", 0.5742, 0.2364, 0.7659], ["O", 0.2305, 0.9348, 0.8098], ["O", 0.5585, 0.4102, 0.9202], ["O", 0.0656, 0.7068, 0.7931], ["O", 0.4679, 0.9402, 0.9621], ["O", 0.2801, 0.14, 0.6217], ["B", 0.8941, 0.293, 0.8477], ["B", 0.0066, 0.7707, 0.9504], ["O", 0.4865, 0.9611, 0.7348], ["O", 0.3624, 0.4171, 0.8611], ["O", 0.3652, 0.5316, 0.6682], ["O", 0.0973, 0.0338, 0.7113], ["O", 0.4626, 0.7142, 0.863], ["B", 0.7355, 0.9062, 0.7569], ["Al", 0.0153, 0.22, 0.8885], ["O", 0.8766, 0.4407, 0.6604], ["O", 0.9451, 0.8938, 0.8111], ["O", 0.8571, 0.7039, 0.7664], ["O", 0.4633, 0.8681, 0.9127], ["O", 0.3578, 0.6352, 0.9598], ["Al", 0.6943, 0.6248, 0.7504], ["Al", 0.9969, 0.8018, 0.6369], ["B", 0.3531, 0.436, 0.8333], ["O", 0.8408, 0.3769, 0.8451], ["O", 0.6754, 0.5234, 0.6586], ["Al", 0.1255, 0.0474, 0.8938], ["O", 0.123, 0.1535, 0.6564], ["O", 0.162, 0.9577, 0.6571], ["O", 0.7546, 0.9348, 0.8174], ["O", 0.3266, 0.4585, 0.9091], ["Al", 0.4775, 0.7971, 0.9453], ["O", 0.6835, 0.6233, 0.7141], ["Al", 0.1931, 0.1213, 0.7421], ["B", 0.4215, 0.6886, 0.8366], ["B", 0.8175, 0.1172, 0.936], ["O", 0.0678, 0.2683, 0.7029], ["Al", 0.0928, 0.2664, 0.6357], ["O", 0.6523, 0.3918, 0.9638], ["Al", 0.2794, 0.7768, 0.6318], ["B", 0.4394, 0.1909, 0.7609], ["O", 0.0122, 0.7651, 0.9216], ["O", 0.3422, 0.6663, 0.6186], ["Al", 0.5593, 0.8243, 0.889], ["O", 0.1795, 0.0665, 0.9277], ["O", 0.3488, 0.1584, 0.7878], ["O", 0.1874, 0.2377, 0.8878], ["O", 0.3674, 0.1655, 0.7377]]}, "definitions": "The barrier for holes is the channel's valence edge less the insulator's, and that for electrons is the insulator's conduction edge less the channel's. By our own rule, the glass's valence edge passes over one filled level for every 20 anions, which in oxides usually puts it 0.2 to 0.7 eV under the highest, and with nitrogen can put it further. Its conduction edge passes over up to as many empty levels that are spread over fewer than ten atoms.", "run_times": ["r²SCAN and HSE06 on the channel's crystal (4 atoms): 11 s on 16 vCPUs (Intel Xeon).", "melt, quench and vibrations of the glass with PET-MAD, 6 runs (125 atoms): 2,730 to 4,845 s each on 4 vCPUs (AMD EPYC).", "r²SCAN relaxation of the glass in the DFT code, 6 runs (125 atoms): 120 to 436 s each on 16 vCPUs (AMD EPYC, Intel Xeon).", "levels of the glass in the DFT code, once with HSE06 and twice with dielectric-dependent PBE0, 6 runs (125 atoms): 251 to 324 s each on 16 vCPUs (AMD EPYC, Intel Xeon).", "melt and quench of the insulator on the channel with PET-MAD, 10 runs (312 atoms): 1,306 to 6,150 s each on 16 vCPUs (AMD EPYC, Intel Xeon).", "r²SCAN relaxation of the stack in the DFT code, 10 runs (402 atoms): 336 to 803 s each on 16 vCPUs (AMD EPYC, Intel Xeon)."]}